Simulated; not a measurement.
{"material": "amorphous Al₆₀Ca₄₀ oxide", "family": "silicate glasses and oxynitrides", "design": {"base": "Al", "second": "Ca", "second_percent": 40, "third": null, "third_percent": 0, "fourth": null, "fourth_percent": 0, "nitrogen": 0}, "nominal_atomic_percent": {"Al": 26.09, "Ca": 17.39, "O": 56.52}, "method": "One cell of this glass, which learned potentials quenched from the melt and DFT then relaxed. One cell's values scatter about the glass's. Springs kept the hot anions from pairing. So fast a quench leaves more disorder than a real glass has, and the composition may really crystallise or unmix. VASP then calculated the cells in r²SCAN+rVV10 at one k-point, without spin. A cell counts as relaxed if no force is over 0.15 eV/Å. A learned potential proposes how the ions follow a strain or a field, and directions in which it slides are pinned. That can leave one cell's modulus a fifth too high. The moduli are Voigt's averages, an upper bound. Neighbours are counted within 1.32 times the cation's usual distance to its three nearest anions, and their means are over the cations. The mean bond length averages each kind of bond's median. The formation energy is from the elements' crystals and molecules, whose runs had their own cutoff and k-meshes, with no correction. The electrons' responses are plain r²SCAN's. The spectrum is of independent electrons on a finer mesh, with the empty bands raised by HSE06's shift. Tauc's line is fitted where α is 30,000 to 200,000 per cm, and no gap is given where it ends well below the cells' lowest transitions. The index is at 633 nm, from ε∞ in a finite field, with that spectrum's dispersion.", "check_against_measurements": {"summary": "Against measurements on dense films and bulk glasses of oxides and oxynitrides, this method's mean error, and its root-mean-square error in a change, were: density 1% low and 5% (45 cases); Young's modulus 18% low and 21% (29 cases); index 1% high and 3% (34 cases); dielectric constant κ 3% low and 37% (76 cases); Tauc gap 13% low and 23% (31 cases, and 1 with no value). Over amorphous materials of all sorts, they were 1% high and 2% for 50 bond lengths, and 1% high and 13% for 53 coordination numbers. No formation energy or thermal conductivity was compared.", "properties": {"density": {"bar": "met", "least_change_taken_as_resolved": "12%"}, "Young's modulus": {"bar": "missed, with an error in a change of 21% (23% among films), against a bar of 11% and 64% for predicting no change", "least_change_taken_as_resolved": "26%"}, "refractive index": {"bar": "missed, with an error in a change of 4.1% among films, against a bar of 3.5% and 19% for predicting no change", "least_change_taken_as_resolved": "7%"}, "dielectric constant κ": {"bar": "missed, with an error in a change of 37% (45% among films), against a bar of 15% and 90% for predicting no change", "least_change_taken_as_resolved": "57%"}, "Tauc gap": {"bar": "missed, with an error in a change of 23%, against a bar of 9% and 39% for predicting no change", "least_change_taken_as_resolved": "26%"}, "mean bond length": {"bar": "missed, with an error in a change of 2.7% among films, against a bar of 2% and 22% for predicting no change", "least_change_taken_as_resolved": "4%"}, "mean coordination number": {"bar": "missed, with an error in a change of 13% (15% among films), against a bar of 10% and 69% for predicting no change", "least_change_taken_as_resolved": "17%"}}}, "atoms_in_the_cell": {"Al": 26, "Ca": 18, "O": 57}, "density_g_per_cm3": 2.897, "youngs_modulus_gpa": 96.33, "mean_coordination": 4.841, "mean_bond_length_angstrom": 2.077, "formation_energy_ev_per_atom": -3.269, "bulk_modulus_gpa": 78.01, "shear_modulus_gpa": 37.216, "failures": [], "structure_from_the_learned_potential": {"cubic_cell_side_angstrom": 11.034, "positions_angstrom": {"Al": [[0.657, 7.454, 1.294], [0.41, 9.358, 3.642], [1.134, 4.405, 2.23], [2.666, 2.159, 1.729], [10.955, 1.086, 2.004], [6.202, 9.281, 3.903], [1.681, 4.5, 7.762], [6.739, 4.169, 8.258], [4.517, 7.765, 6.118], [2.55, 7.37, 8.52], [3.333, 0.32, 10.186], [4.382, 4.813, 6.066], [2.498, 1.531, 7.653], [8.996, 10.917, 0.121], [6.414, 9.399, 6.748], [7.895, 2.385, 2.322], [7.125, 4.94, 0.703], [9.433, 4.05, 4.188], [10.709, 1.541, 6.428], [8.576, 10.723, 3.135], [9.598, 4.566, 0.976], [5.389, 1.261, 8.004], [8.769, 8.2, 10.363], [9.744, 3.791, 7.218], [9.553, 9.469, 5.802], [3.465, 8.305, 0.213]], "Ca": [[5.533, 1.659, 4.014], [6.103, 7.511, 1.658], [0.583, 9.757, 10.298], [10.839, 6.224, 9.557], [3.146, 5.374, 10.873], [6.173, 7.004, 9.248], [0.41, 2.342, 10.009], [3.047, 10.172, 2.734], [6.713, 5.329, 4.26], [8.389, 0.49, 8.311], [2.48, 2.867, 4.765], [6.158, 10.481, 0.651], [6.336, 2.375, 10.695], [8.978, 6.778, 6.843], [1.36, 6.783, 5.082], [3.924, 5.354, 2.956], [1.408, 9.609, 6.818], [9.115, 7.209, 3.027]], "O": [[10.315, 7.851, 0.255], [10.079, 2.213, 7.974], [10.056, 10.976, 6.507], [10.109, 3.034, 5.54], [7.047, 7.746, 3.665], [3.977, 7.001, 1.274], [4.755, 1.15, 9.657], [8.417, 10.056, 1.542], [8.5, 5.978, 1.061], [0.951, 2.502, 2.246], [7.047, 8.345, 10.849], [2.395, 1.25, 0.284], [8.052, 8.95, 6.431], [0.718, 10.721, 2.601], [6.342, 10.907, 7.549], [4.777, 3.754, 4.699], [7.704, 0.76, 10.461], [8.149, 3.453, 0.934], [10.526, 0.736, 0.32], [1.805, 4.904, 3.762], [9.301, 1.296, 2.726], [1.967, 2.959, 8.522], [3.974, 9.967, 0.018], [7.147, 10.772, 4.119], [6.509, 4.721, 10.065], [2.065, 5.72, 8.934], [2.209, 0.15, 8.777], [4.074, 1.602, 6.91], [7.851, 3.34, 3.779], [1.395, 1.372, 6.265], [0.271, 7.718, 2.983], [10.296, 4.394, 2.608], [9.697, 9.677, 4.036], [6.416, 1.587, 1.909], [3.825, 7.479, 9.722], [6.009, 5.201, 1.985], [8.729, 7.053, 9.048], [6.664, 2.438, 8.315], [1.12, 8.302, 8.776], [10.516, 4.212, 10.621], [1.849, 8.631, 0.802], [8.242, 4.588, 7.473], [9.352, 9.828, 9.811], [11.016, 4.967, 7.443], [1.12, 5.79, 1.054], [10.707, 8.174, 6.023], [5.211, 9.258, 5.367], [5.425, 4.968, 7.456], [3.443, 1.408, 3.1], [2.923, 3.873, 1.483], [2.915, 7.738, 6.829], [5.702, 7.944, 7.4], [5.214, 9.492, 2.493], [1.871, 9.24, 4.574], [8.986, 5.649, 4.737], [2.665, 4.61, 6.352], [4.599, 6.345, 5.098]]}}, "structure_relaxed_by_dft": {"cubic_cell_side_angstrom": 11.02, "positions_angstrom": {"Al": [[0.655, 7.436, 1.299], [0.417, 9.338, 3.64], [1.132, 4.392, 2.227], [2.664, 2.149, 1.724], [10.944, 1.082, 1.997], [6.192, 9.278, 3.895], [1.682, 4.496, 7.756], [6.737, 4.175, 8.256], [4.493, 7.77, 6.103], [2.546, 7.356, 8.518], [3.329, 0.316, 10.163], [4.383, 4.817, 6.058], [2.495, 1.528, 7.636], [8.976, 10.902, 0.121], [6.396, 9.399, 6.732], [7.891, 2.381, 2.317], [7.116, 4.931, 0.705], [9.43, 4.046, 4.18], [10.694, 1.539, 6.412], [8.574, 10.707, 3.137], [9.593, 4.559, 0.966], [5.384, 1.276, 7.985], [8.756, 8.189, 10.35], [9.737, 3.793, 7.21], [9.534, 9.454, 5.801], [3.461, 8.293, 0.219]], "Ca": [[5.531, 1.672, 4.001], [6.097, 7.498, 1.66], [0.576, 9.741, 10.3], [10.823, 6.217, 9.547], [3.155, 5.36, 10.861], [6.157, 7.001, 9.227], [0.411, 2.331, 9.996], [3.052, 10.166, 2.749], [6.712, 5.327, 4.264], [8.377, 0.496, 8.304], [2.497, 2.86, 4.767], [6.142, 10.469, 0.647], [6.325, 2.375, 10.683], [8.968, 6.772, 6.834], [1.34, 6.746, 5.084], [3.918, 5.353, 2.954], [1.399, 9.575, 6.817], [9.1, 7.212, 3.025]], "O": [[10.299, 7.839, 0.261], [10.074, 2.214, 7.962], [10.033, 10.965, 6.499], [10.104, 3.035, 5.529], [7.039, 7.742, 3.669], [3.974, 6.99, 1.281], [4.743, 1.16, 9.635], [8.408, 10.04, 1.545], [8.492, 5.97, 1.064], [0.952, 2.496, 2.235], [7.033, 8.334, 10.834], [2.388, 1.231, 0.285], [8.031, 8.931, 6.423], [0.722, 10.704, 2.6], [6.336, 10.91, 7.529], [4.778, 3.76, 4.69], [7.68, 0.749, 10.442], [8.142, 3.448, 0.928], [10.504, 0.737, 0.319], [1.801, 4.886, 3.763], [9.294, 1.291, 2.722], [1.96, 2.952, 8.511], [3.972, 9.953, 0.006], [7.14, 10.766, 4.112], [6.496, 4.721, 10.055], [2.063, 5.708, 8.935], [2.205, 0.148, 8.758], [4.069, 1.619, 6.892], [7.847, 3.339, 3.773], [1.393, 1.37, 6.249], [0.268, 7.697, 2.987], [10.286, 4.377, 2.599], [9.694, 9.663, 4.037], [6.408, 1.587, 1.902], [3.821, 7.463, 9.718], [6.01, 5.194, 1.997], [8.718, 7.038, 9.037], [6.664, 2.444, 8.306], [1.117, 8.29, 8.78], [10.502, 4.199, 10.591], [1.844, 8.615, 0.808], [8.234, 4.586, 7.459], [9.34, 9.814, 9.8], [11.01, 4.971, 7.425], [1.117, 5.773, 1.049], [10.689, 8.162, 6.024], [5.192, 9.258, 5.351], [5.431, 4.979, 7.442], [3.443, 1.41, 3.102], [2.927, 3.862, 1.481], [2.897, 7.715, 6.824], [5.666, 7.961, 7.395], [5.207, 9.477, 2.482], [1.881, 9.206, 4.57], [8.994, 5.65, 4.726], [2.67, 4.608, 6.349], [4.594, 6.347, 5.087]]}}, "run_times": ["melt and quench on the learned potential PET-MAD-S 1.6 (with VASP's single points, to correct its pressure), 6 runs (99 to 101 atoms): 5,315 to 8,053 s each on 4 vCPUs (AMD EPYC, Intel Xeon).", "r²SCAN+rVV10 relaxation in VASP, 6 runs (99 to 101 atoms): 225 to 572 s each on 16 vCPUs (AMD EPYC, Intel Xeon).", "r²SCAN response to a field in VASP, 4 runs (99 to 101 atoms): 1,117 to 1,870 s each on 16 vCPUs (AMD EPYC, Intel Xeon).", "r²SCAN+rVV10 force constants in VASP, 4 runs (99 to 101 atoms): 457 to 739 s each on 16 vCPUs (AMD EPYC).", "r²SCAN+rVV10 elastic constants in VASP, 6 runs (99 to 101 atoms): 640 to 1,029 s each on 16 vCPUs (AMD EPYC, Intel Xeon).", "HSE06 levels in VASP, 4 runs (99 to 101 atoms): 104 to 206 s each on 16 vCPUs (AMD EPYC, Intel Xeon).", "r²SCAN optical spectrum in VASP, 4 runs (99 to 101 atoms): 386 to 525 s each on 16 vCPUs (AMD EPYC, Intel Xeon)."]}